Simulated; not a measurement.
{"material": "amorphous Fe₅₉Co₂₁Hf₂₀", "nominal_atomic_percent": {"Co": 21.0, "Fe": 59.0, "Hf": 20.0}, "how_its_cells_were_made": "The learned potential PET-OMat-S 1.0 cooled 4 melts of about 100 atoms (starting temperature 1700 to 1900 K) at 14 to 40 K/ps, with its pressure corrected to DFT's, to 45% of their starting temperature, and then to 300 K in a few ps. VASP, in r²SCAN at one k-point, with collinear spin from a ferromagnetic start, then relaxed each glass's atoms and volume at 0 K. So fast a quench leaves more disorder than a real glass has, and the composition may really crystallise or unmix.", "cell": "Number 1 of 4. One cell's values scatter about the glass's.", "atoms_in_the_cell": {"Co": 20, "Fe": 58, "Hf": 20}, "structure": {"method": "A learned potential's quench, relaxed in r²SCAN by VASP.", "cubic_cell_side_angstrom": 11.004, "positions_angstrom": {"Co": [[8.51, 6.31, 10.27], [2.47, 5.93, 5.72], [10.32, 2.51, 9.15], [1.11, 5.43, 0.22], [10.02, 3.79, 7.01], [0.86, 1.51, 1.45], [9.28, 7.35, 3.58], [6.89, 8.66, 9.81], [4.6, 9.65, 3.2], [3.52, 9.55, 0.7], [5.05, 8.64, 5.39], [0.87, 0.54, 9.74], [5.66, 1.49, 9.6], [5.92, 6.36, 5.54], [8.45, 4.15, 8.88], [3.41, 4.11, 3.64], [8.63, 8.34, 8.48], [1.57, 3.62, 7.68], [4.19, 2.77, 10.81], [7.51, 1.69, 3.49]], "Fe": [[6.22, 3.92, 4.3], [5.86, 9.17, 0.86], [9.15, 6.11, 7.91], [0.93, 10.03, 7.48], [10.89, 4.83, 9.17], [4.36, 7.84, 9.95], [10.07, 5.06, 3.09], [6.45, 3.18, 8.12], [9.42, 0.15, 2.12], [4.07, 3.44, 8.65], [0.49, 6.94, 4.65], [2.22, 7.47, 0.28], [6.96, 2.31, 5.81], [7.56, 4.7, 6.49], [5.5, 3.17, 2.09], [8.78, 9.68, 3.91], [8.01, 1.99, 9.78], [9.72, 5.72, 5.56], [6.03, 8.83, 7.6], [3.12, 2.45, 1.83], [4.92, 10.26, 9.66], [3.96, 10.81, 5.65], [2.29, 9.49, 9.57], [1.88, 6.12, 2.85], [1.13, 3.9, 2.1], [0.48, 11.0, 3.36], [2.2, 8.47, 2.51], [7.04, 10.57, 2.51], [10.8, 9.55, 5.28], [5.84, 5.49, 2.48], [8.87, 3.54, 4.77], [8.19, 6.1, 1.65], [4.28, 7.54, 1.73], [10.05, 2.5, 2.78], [7.37, 10.85, 10.84], [1.95, 7.83, 7.68], [8.97, 10.15, 6.77], [0.34, 1.51, 7.34], [7.75, 5.69, 4.12], [1.81, 1.97, 3.74], [2.82, 2.36, 6.02], [7.76, 1.89, 1.14], [7.86, 3.88, 2.46], [0.59, 5.84, 7.13], [10.86, 8.79, 2.94], [4.16, 7.1, 6.97], [8.65, 1.86, 7.43], [5.14, 1.39, 7.03], [7.04, 0.03, 8.22], [2.81, 0.65, 0.05], [9.95, 1.32, 0.15], [3.69, 9.47, 7.59], [1.59, 0.39, 5.57], [4.06, 6.5, 4.07], [10.49, 7.95, 6.9], [10.81, 6.85, 1.45], [2.78, 11.0, 2.6], [6.24, 6.84, 0.37]], "Hf": [[9.61, 10.65, 9.18], [7.97, 7.76, 5.95], [6.56, 4.13, 10.89], [9.69, 4.05, 0.45], [2.74, 5.73, 8.94], [3.63, 5.06, 0.95], [10.96, 7.54, 9.61], [2.39, 8.74, 5.09], [6.68, 10.64, 5.35], [2.96, 0.98, 8.32], [6.6, 7.97, 3.2], [0.66, 9.91, 0.73], [4.55, 4.29, 6.26], [0.78, 3.97, 4.98], [5.18, 0.72, 1.19], [6.28, 6.17, 8.46], [4.69, 1.7, 4.09], [8.7, 8.69, 0.91], [9.77, 1.09, 5.07], [1.62, 3.05, 10.37]]}}, "density": {"method": "The volume that VASP's r²SCAN gave after the learned potential's quench.", "known_error": "Against 31 measured amorphous metals it was 3% high on average, and its root-mean-square error in a change was 9%.", "g_per_cm3": 9.95}}